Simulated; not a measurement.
{"formula": "Rb2AgGaF6", "space_group": "Fm-3m", "property": "spin–orbit splittings at the band edges", "method": {"name": "r²SCAN with spin–orbit coupling", "program": "dft", "known_error": "In our tests on 11 semiconductors with no atom heavier than tellurium, r²SCAN's split-off energies were typically 5% under the measured ones (in Carrier and Wei, arXiv:cond-mat/0403409), while its gaps are usually too narrow, and its spin splittings have had only one test against measurement (Sakano et al., arXiv:1205.3005)."}, "notes": ["The bands, and so the gap, were made self-consistent with spin–orbit coupling, with no atom moved.", "The crystal has an inversion, which with time reversal keeps every level twofold, so no band's spins are split.", "Coordinates of k are in the reciprocal axes of the conventional cell.", "The remaining notes are on the crystal's structure and ground state.", "r²SCAN puts Cu's and Ag's filled d levels too high, so such a compound's gap is typically 1 to 2 eV too narrow, and can close."], "structure": {"cell": {"a": 8.604}, "sites": [["Rb", "8c", 0.25, 0.25, 0.25], ["Ag", "4a", 0, 0, 0], ["Ga", "4b", 0.5, 0.5, 0.5], ["F", "24e", 0.2794, 0, 0]], "relaxed_in": "r²SCAN", "starting_structure": "a calculated one from the Materials Project"}, "values": {"r²SCAN_gap_without_the_coupling_eV": 3.05, "r²SCAN_gap_with_the_coupling_eV": 3.0, "valence_top_at": "near k = (0.83, 0, 0)", "conduction_bottom_at": "Γ", "valence_spin_splitting_meV": 0, "valence_spin_splitting_coefficient_α_eV_Å": 0, "conduction_spin_splitting_meV": 0, "conduction_spin_splitting_coefficient_α_eV_Å": 0}, "ground_state": {"method": "r²SCAN", "program": "dft", "energy_above_hull_meV_per_atom": 0, "magnetic_order": "none"}, "notes_on_the_results": {"notes": ["Without the coupling, neither edge is a threefold level that lies clear of the other bands, so no split-off energy is given."]}, "run_times": {"this_property": ["r²SCAN+SOC single point with band energies (10 atoms, 4×4×4 k-mesh, with a search for the band edges over many further k-points): 4 s on 16 vCPUs (AMD EPYC)."]}}